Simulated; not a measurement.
{"formula": "BaMn2As2", "space_group": "I4/mmm", "property": "the paramagnet's gap, local moments and mass enhancement, from its d electrons' repulsion", "method": {"name": "DFT+DMFT, starting from the crystal as relaxed in r²SCAN", "program": "w2dynamics 1.1.5; Quantum ESPRESSO 7.5; TRIQS 4.0.2", "settings": {"double_counting": "following", "kelvin": 600, "anion_u": true}, "run_in": "r²SCAN+DMFT at 600 K", "by_quantity": ["band gap: r²SCAN+DMFT at 600 K, paramagnetic"], "in_general": "Dynamical mean-field theory solves open d shells' density–density repulsion by quantum Monte Carlo, without magnetic order, spin–orbit coupling or correlations between atoms. It starts from DFT, with a fixed U lowering anions' p levels. U is from linear response (±0.5 eV), and J 70% of the atom's. Gaps are mostly within 1 eV of measurement (Fe₂O₃'s is nearly doubled), γ within about threefold. Some Mott insulators stay metallic. Its bands are r²SCAN's, or PBEsol's if that loop fails, lets a d count run away or loses a high spin. In our tests its gaps on r²SCAN's and PBEsol's bands differed by up to about 0.8 eV, either way. On r²SCAN's its γ was lower in 9 of 10 metals, typically by 15%, and so further below measurement in 8. On r²SCAN's bands over a third of the high-spin oxides of Mn, Fe and Co didn't settle, and so got no values. On PBEsol's, the fluoride MnF₂'s gap is 2 to 4 eV too narrow. Quantum ESPRESSO gives the bands and U. TRIQS gives the orbitals and lattice sums, and w2dynamics the Monte Carlo, which TRIQS repeats. Our own scripts run the loop, fit the self-energy, and derive gaps, masses and γ.", "caveats": ["A broad band may give none, though it holds many states. The gap is found from a self-energy that is continued from imaginary frequencies, so gaps that differ by under about 0.4 eV may differ only by noise.", "Hund's coupling, the double counting and the use of a U on anions were chosen here to suit measured gaps, masses and heat capacities, perhaps including this crystal's."]}, "notes": ["DFT+DMFT of the paramagnet at 600 K, by w2dynamics and TRIQS on Quantum ESPRESSO's r²SCAN bands without spin (with a GGA's pseudopotentials). The p levels are lowered by a fixed U, from linear response in other compounds: 2 eV on As. The d shells have U from linear response in PBEsol and J at 70% of the free atom's: 5.9 and 0.76 eV for Mn."], "values": {"paramagnet's_state_by_DMFT_(insulator_semimetal_bad_metal_damped_metal_or_Fermi_liquid)": "insulator", "paramagnet's_gap_by_DMFT_in_eV": 0.4, "magnetic_ions'_share_of_the_states_at_the_poorer_edge_of_the_gap_by_DMFT_taken_as_0_if_there_is_no_gap_or_a_wide_band_sets_it_in_%": 6, "mass_enhancement_by_DMFT": null, "electronic_heat_capacity_coefficient_γ_by_DMFT_per_formula_unit_in_mJ/(mol_K²)": null, "paramagnet's_largest_lasting_local_moment_along_one_axis_by_DMFT_in_μB": 4.5, "largest_instantaneous_local_moment_along_one_axis_by_DMFT_in_μB": 4.58}, "structure": {"cell": {"a": 4.162, "c": 13.491}, "sites": [["Ba", "2a", 0, 0, 0], ["Mn", "4d", 0, 0.5, 0.25], ["As", "4e", 0, 0, 0.3593]], "relaxed_in": "r²SCAN", "starting_structure": "a calculated one from the Materials Project"}, "notes_on_the_results": {"notes": ["The paramagnet is an insulator, with a gap of 0.4 eV, where the bands have none. In their nearest 0.5 eV, the main bodies of states are 36% Mn d on the filled side and 6% Mn d on the empty one. They begin 0.4 eV further apart than the gap's edges, so the few states that set it may be of another kind.", "Mn's d shell holds 5.23 electrons with its share of the bonds (5.95 in the bands), and that number fluctuates by ±0.57. Electrons in each orbital (x lies along a, and z at right angles to a and b): e (dxy) 1.04; e (dz²) 1.03; t₂ (dx²−y²) 1.06; t₂ (dxz and dyz) 1.05 × 2.", "Mn's moment is 4.58 μB at any instant, as a root mean square along one axis, and 4.52 μB of that lasts rather than being screened. Its d states peak at about −2.0 and +2.3 eV from the middle of the gap. Peaks that lie over 1 eV away are rough, and may merge. A broad band may give none, though it holds many states. The gap is found from a self-energy that is continued from imaginary frequencies, so gaps that differ by under about 0.4 eV may differ only by noise."], "on_the_method": {"caveats": ["In their nearest 0.5 eV, the main bodies of states are 36% Mn d on the filled side and 6% Mn d on the empty one. They begin 0.4 eV further apart than the gap's edges, so the few states that set it may be of another kind."]}}, "run_times": {"this_calculation": ["Quantum ESPRESSO, DFPT@PBEsol linear-response Hubbard U with its ground state (5 atoms, 1 perturbed atom, coarse k- and q-meshes): 5.8 min on 16 vCPUs (Intel Xeon)."]}}